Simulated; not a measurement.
{"formula": "La3CrWO6S3", "space_group": "P6_3/m", "property": "orbital make-up of the electronic states", "method": {"name": "r²SCAN, with Löwdin's projections of the states", "program": "our DFT code", "known_error": "In our tests on 61 crystals, our DFT code and VASP agreed within 0.05 eV on a centre and 1 point on a share nine times in ten, but another choice of orbitals often changes a share by 10 to 60% of itself, and typically moves a centre by 0.1 eV, or by 0.3 for an early metal's d and 0.7 for a metal's p."}, "notes": ["Our DFT code projects the states on free atoms' orbitals, made orthogonal by Löwdin's method, and our own script averages over energy, so counts and shares are approximate.", "A shell's centre is the mean energy of the middle 80% of its filled states, over all its element's atoms, and its marks are the means around their 10% and 90% points. Its count includes its share of the bonds, so a formally empty shell has one too.", "What a shell has below the lowest energy that is counted, as in the 2s bands of N, O and F, is left out, so its count can be short.", "Energies are from the valence-band top, and states are counted down to −12 eV. A shell may have gaps between its marks, so its centre is a mean and needn't be a level. Weight in a distant band can pull a mark far out, and the centre too.", "The shares of the highest filled and the lowest empty state are means over any states that are degenerate with them. Those within 0.3 eV can differ, since a flatter band nearby can outweigh that state.", "The rest of the states lies in shells that aren't named, such as most elements' outer s, or in no orbital, as between the atoms. Most metals' empty p shells aren't projected on, so their neighbours' counts and shares take in part of that weight.", "The d shell of La is wide enough to take in part of the neighbours' states, so its weight in the filled states can be too high.", "The f shell of La is empty in the free atom, so its count is mixed in from other states, and its weight in the filled states depends much on the projection.", "r²SCAN puts the empty f levels of La too low, so their share of the lowest empty states can be too high.", "These states are calculated without spin–orbit coupling, which would split W 5d.", "The remaining notes are on the crystal's structure and ground state.", "r²SCAN can choose the wrong magnetic order, or give one to a crystal that really has none."], "caution": "The crystal's structure or ground state is in some doubt; see the notes after the results.", "structure": {"cell": {"a": 9.455, "c": 5.553}, "sites": [["La", "6h", 0.4081, 0.0889, 0.25], ["Cr", "2b", 0, 0, 0], ["W", "2c", "1/3", "2/3", 0.25], ["O", "12i", 0.1631, 0.5284, 0.0265], ["S", "6h", 0.0442, 0.8199, 0.25]], "relaxed_in": "r²SCAN", "starting_structure": "a calculated one from the Materials Project"}, "values": {"filled_shells": {"La 5d": {"electrons_per_atom": 1.2, "centre_eV": -3.7, "lower_mark_eV": -6.5, "upper_mark_eV": -1.5}, "La 4f": {"electrons_per_atom": 0.2, "centre_eV": -2.63, "lower_mark_eV": -5.0, "upper_mark_eV": -1.1}, "Cr 3d": {"electrons_per_atom": 4.7, "centre_eV": -2.08, "lower_mark_eV": -4.8, "upper_mark_eV": -0.4}, "W 5d": {"electrons_per_atom": 3.0, "centre_eV": -5.59, "lower_mark_eV": -6.0, "upper_mark_eV": -4.3}, "O 2p": {"electrons_per_atom": 4.8, "centre_eV": -3.49, "lower_mark_eV": -5.7, "upper_mark_eV": -1.9}, "S 3p": {"electrons_per_atom": 4.6, "centre_eV": -2.36, "lower_mark_eV": -4.3, "upper_mark_eV": -0.5}}, "shares_within_0.3_eV_of_the_valence_band_top_percent": {"S 3p": 63, "Cr 3d": 26, "La 5d": 3, "O 2p": 3, "La 4f": 1, "the rest": 2}, "shares_within_0.3_eV_of_the_conduction_band_bottom_percent": {"Cr 3d": 35, "W 5d": 24, "S 3p": 13, "La 5d": 9, "O 2p": 8, "La 4f": 3, "the rest": 7}, "shares_of_the_highest_filled_state_percent": {"S 3p": 91, "O 2p": 6, "La 5d": 1, "La 4f": 1, "the rest": 2}, "shares_of_the_lowest_empty_state_percent": {"Cr 3d": 60, "S 3p": 17, "La 5d": 10, "La 4f": 3, "W 5d": 3, "O 2p": 2, "the rest": 5}}, "ground_state": {"method": "r²SCAN", "program": "our DFT code", "energy_above_hull_meV_per_atom": 0, "magnetic_order": "antiferromagnetic"}, "notes_on_the_results": {"notes": ["The remaining notes are on the crystal's structure and ground state.", "Without a U, the gap in r²SCAN of a compound with moments on an open d shell can be several times too narrow."]}, "run_times": {"this_property": ["Our DFT code, r²SCAN single point with density of states (28 atoms, 45 k-points, 490-point k-mesh for the density of states, spin-polarised): 74 s on 16 vCPUs (AMD EPYC)."]}}